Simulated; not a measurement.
{"material": "amorphous SiO₂/largely crystalline HfO₂ with an oxide layer of 75% Po and 25% Dy", "family": "dipole layers between amorphous silica and largely crystalline hafnia", "design": {"dopant": "Dy", "codopant": "Po", "share": 75}, "added_cations_1e14_per_cm2": {"Dy": 1.81, "Po": 5.44}, "method": "Learned potentials made this structure. NEP89 quenched the two films, and PET-MAD relaxed them, and then, with every mass set to 25 u, melted the middle of the stack at 5000 K, held it at 3200 K for 4.5 ps, cooled it to 1400 K in 9 ps and then to 100 K, and relaxed it. r²SCAN in our DFT code at 500 eV (PAW, Γ point, dipole correction) then relaxed it for up to 12 steps, towards 0.12 eV/Å. Atoms tagged 0 stayed where the potentials put them, and those tagged 2 moved as one body. The undoped stacks' and crystalline oxides' values were calculated beforehand in our DFT code, with the same PAW files. A threshold shift is the vacuum step of a blank, which is the same stack with a layer of HfO₂, less this stack's. The learned potential is poor for open 4f shells, so it melted Y in place of Dy, and only the DFT relaxation tells the two apart. There Dy is trivalent, with its 4f electrons held in the core, so their levels are left out of the gap.", "check_against_measurements": "This method missed its check: for six elements, differences between mean shifts were 0.32 V off, where 0.25 was allowed and predicting no change gives 0.44. That supports a large change's direction, and not its size. The other quantities are unchecked. Measured with Dy alone, in other stacks: about −0.25 V from a 1 nm cap, of which an unknown share reached the interface (Van Elshocht et al., Journal of Vacuum Science and Technology B 27, 209, 2009). No measured shift was compared for Po.", "limits": "There is no silicon channel, gate metal or fixed charge, and the layer was put at the interface by hand. The potentials have no explicit long-range electrostatics. PET-MAD's energies favour large dipoles more than r²SCAN's do, so it probably exaggerates differences between layers. The slab's free faces can set its gap. The melt's height is fixed by an assumed volume for each oxide, which the added thickness mostly repeats.", "note": "This is one small glass. Its step scatters from glass to glass by 0.6 to 1.2 V, depending on the layer, so only the mean of many is a prediction. A state's shares are as our DFT code divides it among the atoms, and another division would give other shares.", "caution": "Some of these results are doubtful; see the notes after them.", "zero_of_the_shifts": "The blank only adds HfO₂ to HfO₂, which should shift nothing, yet its vacuum step lies 0.26 ± 0.05 V from that of the stack with no layer, for an unknown cause. So the zero of these shifts is unsure by about that much, and those from the blank were mostly more negative than the measured ones.", "threshold_shift_of_all_cells_V": {"mean": -0.756, "standard_error": 0.068, "cells": 127, "mean_from_the_stack_with_no_layer": -0.495}, "r2SCAN": {"vacuum_step_hafnia_less_silica_eV": 0.289, "slab_gap_eV": 2.147, "highest_filled_state_shares": {"O": 0.95, "Si": 0.0, "Hf": 0.04, "Po": 0.0, "Dy": 0.0}, "lowest_empty_state_shares": {"O": 0.46, "Si": 0.03, "Hf": 0.0, "Po": 0.5, "Dy": 0.0}, "threshold_shift_V": -1.344, "largest_force_left_eV_per_angstrom": 0.089, "dopants": {"Dy": {"effective_coordination_number": 4.38, "oxygen_bond_angstrom": 2.181, "share_of_its_oxygens_on_Si": 0.33, "share_of_its_oxygens_on_Hf": 0.44}, "Po": {"effective_coordination_number": 3.79, "oxygen_bond_angstrom": 2.068, "share_of_its_oxygens_on_Si": 0.23, "share_of_its_oxygens_on_Hf": 0.59}}, "Si_O_Si_bridges": 44, "oxygens_on_one_Si": 8, "O_O_bonds": 0}, "structure_from_the_learned_potentials": {"cell_angstrom": [10.5, 10.5, 30.0], "elements": "O Si O O O Si Si Si Si O O Si O O Si O O Si O O O Si O O O O O Si Si Si O O O O O Si O Si O Si O O O Si Si O O O Si Si O O Si O Si O O O O O O Si O O Si O O O O O O Si Hf O O Hf O Hf O Hf O O Hf O Hf O O O O O Hf Hf Hf O O Hf O O O Hf O Hf O Hf O O O O Hf Hf Hf Hf O Hf O O O Hf O O O O O Hf O Hf O O O O Hf O O O O Hf O O O O O Hf O O O Po Dy O Dy O O O Po O Po O O O Po O O O O O O Po Po", "tags": "00010110100001111010110111100011010001011100000110011110100001100101011122221121112222111111222122112222111122111222211221212211111221112122221111111111111111111111111", "positions_angstrom": [[9.705, 2.914, 5.522], [5.353, 4.503, 6.932], [2.316, 9.972, 6.046], [6.222, 3.773, 10.841], [0.91, 6.389, 7.862], [9.136, 6.292, 12.145], [6.799, 0.852, 12.769], [0.956, 6.766, 6.263], [1.467, 7.038, 11.876], [6.154, 0.969, 8.128], [7.594, 1.298, 5.96], [10.492, 2.656, 8.672], [0.578, 3.699, 7.576], [7.689, 8.836, 10.267], [5.033, 2.742, 11.247], [1.474, 7.22, 10.265], [1.82, 10.081, 10.525], [9.18, 1.547, 6.298], [5.294, 9.823, 10.118], [6.654, 5.392, 6.553], [1.268, 3.328, 11.769], [2.092, 9.922, 12.088], [1.204, 1.643, 9.05], [1.124, 0.114, 13.121], [9.778, 0.039, 10.074], [5.613, 1.912, 12.501], [9.563, 4.748, 12.144], [7.882, 5.614, 7.558], [3.874, 9.891, 6.583], [2.011, 6.292, 9.048], [0.047, 7.022, 12.608], [6.387, 6.386, 10.145], [5.508, 2.968, 6.415], [2.342, 5.718, 12.232], [10.183, 0.298, 5.948], [0.75, 9.684, 6.512], [4.953, 0.424, 5.88], [7.756, 7.287, 9.812], [9.308, 1.839, 7.897], [2.413, 4.354, 11.325], [7.616, 0.695, 11.376], [3.805, 3.663, 11.684], [0.666, 5.363, 5.44], [6.073, 1.426, 6.562], [3.725, 6.947, 6.745], [9.153, 5.271, 6.714], [5.13, 4.514, 8.553], [2.264, 4.835, 9.761], [10.143, 3.351, 11.664], [10.303, 4.247, 6.255], [4.221, 5.457, 6.288], [9.851, 3.161, 10.071], [0.762, 0.119, 9.444], [9.231, 9.312, 12.364], [6.324, 4.81, 9.63], [3.804, 10.355, 8.147], [9.528, 2.329, 12.746], [2.442, 7.147, 5.809], [4.506, 8.368, 6.508], [0.769, 9.697, 8.145], [0.193, 8.203, 6.046], [8.625, 9.964, 11.033], [4.633, 5.096, 14.831], [7.91, 7.113, 8.209], [4.909, 0.551, 9.097], [2.31, 8.315, 12.429], [7.689, 4.542, 8.78], [4.524, 1.821, 10.008], [3.37, 6.848, 8.341], [3.65, 10.389, 12.33], [9.022, 6.66, 10.554], [8.773, 2.495, 14.233], [1.012, 6.703, 24.122], [1.003, 2.7, 22.554], [1.011, 5.226, 22.738], [4.509, 1.449, 24.134], [6.753, 6.874, 16.269], [1.128, 7.678, 20.375], [2.761, 5.552, 24.554], [9.707, 5.205, 19.169], [8.001, 9.073, 18.982], [0.834, 3.822, 18.758], [6.259, 4.112, 23.028], [6.261, 0.3, 24.56], [1.008, 1.445, 24.134], [8.007, 10.479, 22.74], [2.945, 6.576, 20.238], [2.786, 9.086, 20.909], [0.999, 9.179, 15.423], [4.474, 9.118, 19.053], [6.216, 10.432, 19.078], [4.468, 2.546, 20.346], [8.01, 6.701, 24.125], [4.506, 7.949, 22.546], [1.009, 10.481, 22.732], [6.299, 5.182, 19.343], [2.758, 2.742, 24.508], [8.005, 2.702, 22.548], [2.658, 3.882, 20.752], [4.899, 8.163, 17.127], [6.262, 7.992, 24.502], [8.009, 1.45, 24.132], [4.51, 10.477, 22.745], [2.759, 4.11, 23.032], [7.912, 3.804, 14.46], [4.163, 7.873, 15.197], [6.236, 3.862, 20.918], [9.495, 5.658, 16.97], [6.259, 9.364, 23.03], [9.758, 9.366, 23.018], [2.799, 10.396, 19.16], [1.074, 2.545, 20.378], [7.926, 1.147, 18.809], [4.51, 6.696, 24.129], [2.753, 7.994, 24.499], [9.752, 2.746, 24.51], [8.005, 7.952, 22.539], [7.994, 7.734, 20.503], [5.329, 6.848, 18.665], [9.76, 5.557, 24.552], [4.509, 5.225, 22.739], [9.762, 6.625, 20.67], [9.76, 7.997, 24.489], [2.6, 5.136, 18.699], [4.506, 2.698, 22.549], [2.758, 9.363, 23.024], [3.249, 9.638, 17.12], [9.776, 3.868, 20.863], [4.522, 4.152, 18.949], [4.491, 1.16, 18.821], [4.609, 7.71, 20.466], [9.761, 0.302, 24.55], [6.26, 5.55, 24.553], [6.308, 6.502, 20.905], [7.976, 6.438, 18.896], [7.95, 2.507, 20.395], [2.755, 0.3, 24.553], [6.218, 1.416, 20.62], [8.009, 5.229, 22.737], [1.012, 7.951, 22.536], [6.256, 2.743, 24.503], [9.758, 4.114, 23.033], [6.286, 9.136, 20.862], [0.91, 6.327, 18.843], [7.765, 6.526, 12.904], [2.832, 10.126, 15.231], [0.971, 2.663, 16.748], [2.74, 1.338, 20.655], [6.723, 5.526, 14.515], [2.343, 1.467, 15.737], [9.821, 2.1, 15.386], [2.316, 4.39, 16.706], [9.717, 10.39, 19.086], [9.804, 1.366, 20.549], [2.96, 6.01, 15.389], [7.695, 1.208, 14.053], [3.288, 6.603, 17.315], [1.228, 1.285, 18.583], [8.606, 7.457, 16.883], [7.941, 3.939, 18.962], [1.132, 9.11, 18.978], [9.761, 9.152, 20.842], [6.198, 9.85, 13.105], [6.168, 9.649, 17.188], [9.043, 8.094, 14.888], [9.859, 9.878, 14.318], [4.958, 8.889, 11.859]]}, "structure_after_r2SCAN": {"cell_angstrom": [10.5, 10.5, 30.0], "elements": "O Si O O O Si Si Si Si O O Si O O Si O O Si O O O Si O O O O O Si Si Si O O O O O Si O Si O Si O O O Si Si O O O Si Si O O Si O Si O O O O O O Si O O Si O O O O O O Si Hf O O Hf O Hf O Hf O O Hf O Hf O O O O O Hf Hf Hf O O Hf O O O Hf O Hf O Hf O O O O Hf Hf Hf Hf O Hf O O O Hf O O O O O Hf O Hf O O O O Hf O O O O Hf O O O O O Hf O O O Po Dy O Dy O O O Po O Po O O O Po O O O O O O Po Po", "tags": "00010110100001111010110111100011010001011100000110011110100001100101011122221121112222111111222122112222111122111222211221212211111221112122221111111111111111111111111", "positions_angstrom": [[9.705, 2.914, 5.522], [5.353, 4.503, 6.932], [2.316, 9.972, 6.046], [6.251, 3.767, 10.824], [0.91, 6.389, 7.862], [9.211, 6.356, 12.103], [6.877, 0.952, 12.798], [0.956, 6.766, 6.263], [1.523, 7.062, 11.861], [6.154, 0.969, 8.128], [7.594, 1.298, 5.96], [10.492, 2.656, 8.672], [0.578, 3.699, 7.576], [7.692, 8.843, 10.317], [5.058, 2.751, 11.246], [1.506, 7.239, 10.252], [1.856, 10.08, 10.513], [9.18, 1.547, 6.298], [5.279, 9.825, 10.137], [6.654, 5.392, 6.553], [1.315, 3.305, 11.734], [2.162, 9.917, 12.073], [1.204, 1.643, 9.05], [1.18, 0.102, 13.093], [9.789, 0.044, 10.06], [5.64, 1.951, 12.514], [9.696, 4.826, 12.114], [7.882, 5.614, 7.558], [3.874, 9.891, 6.583], [2.011, 6.292, 9.048], [0.095, 7.12, 12.56], [6.406, 6.39, 10.153], [5.508, 2.968, 6.415], [2.344, 5.714, 12.223], [10.183, 0.298, 5.948], [0.75, 9.684, 6.512], [4.953, 0.424, 5.88], [7.768, 7.303, 9.816], [9.308, 1.839, 7.897], [2.439, 4.36, 11.313], [7.639, 0.749, 11.373], [3.842, 3.696, 11.66], [0.666, 5.363, 5.44], [6.073, 1.426, 6.562], [3.725, 6.947, 6.745], [9.153, 5.271, 6.714], [5.13, 4.514, 8.553], [2.265, 4.838, 9.751], [10.194, 3.394, 11.646], [10.303, 4.247, 6.255], [4.221, 5.457, 6.288], [9.865, 3.196, 10.06], [0.778, 0.116, 9.45], [9.253, 9.412, 12.392], [6.329, 4.818, 9.63], [3.804, 10.355, 8.147], [9.572, 2.388, 12.726], [2.442, 7.147, 5.809], [4.506, 8.368, 6.508], [0.769, 9.697, 8.145], [0.193, 8.203, 6.046], [8.642, 10.001, 11.051], [4.833, 5.233, 14.698], [7.91, 7.113, 8.209], [4.909, 0.551, 9.097], [2.407, 8.312, 12.406], [7.689, 4.542, 8.78], [4.536, 1.826, 10.012], [3.37, 6.848, 8.341], [3.711, 10.404, 12.328], [9.067, 6.678, 10.503], [8.895, 2.591, 14.255], [1.411, 6.994, 24.057], [1.402, 2.992, 22.489], [1.41, 5.517, 22.673], [4.908, 1.74, 24.069], [7.09, 7.017, 16.263], [1.528, 7.913, 20.328], [3.16, 5.843, 24.489], [10.102, 5.42, 19.154], [8.427, 9.269, 18.863], [1.183, 4.025, 18.713], [6.658, 4.403, 22.963], [6.66, 0.591, 24.496], [1.407, 1.736, 24.069], [8.406, 10.77, 22.675], [3.348, 6.822, 20.161], [3.191, 9.339, 20.84], [1.084, 9.513, 15.571], [4.844, 9.347, 18.956], [6.61, 10.661, 18.991], [4.871, 2.782, 20.286], [8.409, 6.992, 24.06], [4.905, 8.24, 22.482], [1.408, 10.772, 22.668], [6.684, 5.421, 19.288], [3.157, 3.033, 24.443], [8.404, 2.993, 22.483], [3.035, 4.142, 20.637], [5.262, 8.376, 17.047], [6.661, 8.283, 24.437], [8.408, 1.741, 24.067], [4.91, 10.768, 22.68], [3.158, 4.401, 22.967], [8.096, 3.937, 14.462], [4.467, 8.042, 15.09], [6.621, 4.103, 20.85], [9.861, 5.795, 16.914], [6.658, 9.655, 22.965], [10.158, 9.657, 22.953], [3.184, 10.632, 19.118], [1.45, 2.769, 20.346], [8.312, 1.358, 18.759], [4.909, 6.988, 24.064], [3.152, 8.286, 24.434], [10.151, 3.037, 24.445], [8.404, 8.243, 22.474], [8.383, 7.992, 20.444], [5.74, 7.107, 18.606], [10.16, 5.848, 24.487], [4.908, 5.516, 22.674], [10.154, 6.887, 20.606], [10.159, 8.288, 24.424], [2.97, 5.321, 18.689], [4.905, 2.989, 22.484], [3.157, 9.654, 22.959], [3.568, 9.859, 17.048], [10.172, 4.124, 20.807], [4.927, 4.381, 18.874], [4.882, 1.389, 18.754], [5.005, 7.965, 20.409], [10.16, 0.593, 24.485], [6.659, 5.841, 24.488], [6.7, 6.753, 20.847], [8.373, 6.656, 18.845], [8.331, 2.728, 20.346], [3.154, 0.591, 24.488], [6.598, 1.645, 20.56], [8.408, 5.52, 22.672], [1.411, 8.242, 22.471], [6.656, 3.034, 24.438], [10.157, 4.405, 22.968], [6.687, 9.396, 20.761], [1.306, 6.539, 18.8], [7.838, 6.613, 12.846], [2.952, 10.326, 15.238], [1.21, 2.882, 16.719], [3.132, 1.584, 20.599], [6.918, 5.669, 14.56], [2.549, 1.697, 15.622], [9.996, 2.197, 15.355], [2.606, 4.585, 16.653], [10.121, 10.618, 19.03], [10.194, 1.606, 20.491], [3.247, 6.196, 15.376], [7.772, 1.34, 14.07], [3.708, 6.758, 17.254], [1.605, 1.505, 18.511], [8.954, 7.57, 16.886], [8.327, 4.158, 18.916], [1.504, 9.339, 18.934], [10.13, 9.418, 20.787], [6.28, 9.955, 13.156], [6.544, 9.847, 17.089], [9.308, 8.18, 14.841], [9.961, 9.995, 14.327], [5.069, 8.972, 11.943]]}, "notes_on_the_results": {"known_limit": "Where our DFT code holds a lanthanide's 4f shell in the core, it uses pslibrary's PAW files with an added f projector. That projector was set by agreement with VASP, so a repeat in VASP isn't wholly independent. "}, "run_times": ["melt and quench of 2 cells with the learned potential PET-MAD, 64 runs (167 atoms): 2,096 to 4,806 s each on 4 vCPUs (AMD EPYC, Intel Xeon).", "r²SCAN relaxation in our DFT code, 128 runs (167 atoms): 538 to 2,374 s each on 16 vCPUs (AMD EPYC, Intel Xeon).", "HSE06 single point in our DFT code, 4 runs (167 atoms): 766 to 1,958 s each on 16 vCPUs (AMD EPYC, Intel Xeon)."]}